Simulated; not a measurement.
{"formula": "ThNiSi", "space_group": "I4_1md", "property": "band gap", "method": {"name": "HSE06, without phonons or spin–orbit coupling", "program": "dft", "known_error": "In our tests HSE06 closed several narrow gaps, of up to 0.3 eV, and an optical one of 0.75 eV. A zero can also be false where the real crystal has a lower symmetry."}, "values": {"band_gap_eV": 0.0, "band_gap_with_spin_orbit_eV": null}, "structure": {"cell": {"a": 4.085, "c": 13.956}, "sites": [["Th", "4a", 0, 0, 0], ["Ni", "4a", 0, 0, 0.4104], ["Si", "4a", 0, 0, 0.5801]], "relaxed_in": "r²SCAN", "starting_structure": "a calculated one from the Materials Project"}, "ground_state": {"method": "r²SCAN", "program": "dft", "energy_above_hull_meV_per_atom": 0, "band_gap_eV": 0.0, "band_gap_with_spin_orbit_eV": 0.0, "magnetic_order": "none"}, "notes_on_the_results": {"notes": ["HSE06 with spin–orbit coupling wasn't run, since so plain a metal would have no gap with it either."]}, "run_times": {"this_property": ["HSE06 single point with band energies (6 atoms, 147 k-points, bands at 12 k-points): 2.2 min on 16 vCPUs (AMD EPYC)."]}}